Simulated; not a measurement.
{"material": "amorphous SiO₂/largely crystalline HfO₂ with an oxide layer of 50% Ba and 50% In", "family": "dipole layers between amorphous silica and largely crystalline hafnia", "design": {"dopant": "In", "codopant": "Ba", "share": 50}, "added_cations_1e14_per_cm2": {"Ba": 3.63, "In": 3.63}, "method": "Learned potentials made this structure. NEP89 quenched the two films, and PET-MAD relaxed them, and then, with every mass set to 25 u, melted the middle of the stack at 5000 K, held it at 3200 K for 4.5 ps, cooled it to 1400 K in 9 ps and then to 100 K, and relaxed it. r²SCAN at 500 eV (PAW, Γ point, dipole correction) then relaxed it for up to 12 steps, towards 0.12 eV/Å. Atoms tagged 0 stayed where the potentials put them, and those tagged 2 moved as one body. The undoped stacks' and crystalline oxides' values were calculated beforehand in the DFT code, with the same PAW files. A threshold shift is the vacuum step of a blank, which is the same stack with a layer of HfO₂, less this stack's.", "check_against_measurements": "This method missed its check: for six elements, differences between mean shifts were 0.32 V off, where 0.25 was allowed and predicting no change gives 0.44. That supports a large change's direction, and not its size. The other quantities are unchecked. No measured shift was compared for Ba. No measured shift was compared for In.", "limits": "There is no silicon channel, gate metal or fixed charge, and the layer was put at the interface by hand. The potentials have no explicit long-range electrostatics. PET-MAD's energies favour large dipoles more than r²SCAN's do, so it probably exaggerates differences between layers. The slab's free faces can set its gap. The melt's height is fixed by an assumed volume for each oxide, which the added thickness mostly repeats.", "note": "This is one small glass. Its step scatters from glass to glass by 0.6 to 1.2 V, depending on the layer, so only the mean of many is a prediction. A state's shares are as the DFT code divides it among the atoms, and another division would give other shares.", "zero_of_the_shifts": "The blank only adds HfO₂ to HfO₂, which should shift nothing, yet its vacuum step lies 0.26 ± 0.05 V from that of the stack with no layer, for an unknown cause. So the zero of these shifts is unsure by about that much, and those from the blank were mostly more negative than the measured ones.", "threshold_shift_of_all_cells_V": {"mean": -0.942, "standard_error": 0.076, "cells": 127, "mean_from_the_stack_with_no_layer": -0.672}, "r2SCAN": {"vacuum_step_hafnia_less_silica_eV": -1.008, "slab_gap_eV": 3.759, "highest_filled_state_shares": {"O": 0.89, "Si": 0.0, "Hf": 0.01, "In": 0.01, "Ba": 0.08}, "lowest_empty_state_shares": {"O": 0.53, "Si": 0.02, "Hf": 0.28, "In": 0.15, "Ba": 0.02}, "threshold_shift_V": -0.618, "largest_force_left_eV_per_angstrom": 0.204, "dopants": {"Ba": {"effective_coordination_number": 4.93, "oxygen_bond_angstrom": 2.671, "share_of_its_oxygens_on_Si": 0.67, "share_of_its_oxygens_on_Hf": 0.2}, "In": {"effective_coordination_number": 4.75, "oxygen_bond_angstrom": 2.131, "share_of_its_oxygens_on_Si": 0.39, "share_of_its_oxygens_on_Hf": 0.56}}, "Si_O_Si_bridges": 42, "oxygens_on_one_Si": 12, "O_O_bonds": 0}, "structure_from_the_learned_potentials": {"cell_angstrom": [10.5, 10.5, 30.0], "elements": "O Si O O O O O O O O O O O Si Si Si O O Si Si O O O O Si Si O Si Si O Si O Si O O O O Si O Si Si O O O Si O O O O O Si O O O O O O O Si O Si O Si O O Si Si Si Si O O O O Hf O O O Hf O O O Hf O O Hf O O Hf Hf O O Hf O O O O Hf O O O O Hf Hf O Hf O Hf Hf O Hf O O O Hf O O Hf O O Hf O O O Hf Hf O Hf O O O O Hf Hf O O Hf O O O O O Hf O O In O In O Ba In O Ba Ba O O O Ba O O O In O", "tags": "100110001110111100110010000011100110110001111101011010011110000111001100121121222111221122211111122121222221211212221121221121112212211221112221111111111111111111", "positions_angstrom": [[3.737, 7.816, 10.378], [8.002, 7.991, 6.386], [7.133, 3.147, 7.757], [8.006, 6.509, 9.876], [1.651, 6.373, 11.075], [8.863, 3.274, 5.849], [6.727, 7.056, 5.999], [1.797, 2.548, 8.836], [9.796, 9.892, 14.716], [5.36, 7.193, 12.783], [1.58, 8.392, 9.402], [3.029, 1.208, 6.922], [5.378, 9.113, 14.507], [5.613, 0.169, 14.12], [0.754, 2.822, 12.471], [2.551, 0.744, 17.422], [7.755, 9.486, 5.724], [6.931, 1.698, 5.5], [5.214, 5.629, 12.319], [6.069, 7.63, 14.206], [6.109, 5.636, 8.132], [7.339, 0.576, 7.86], [1.021, 4.426, 12.539], [2.779, 5.827, 8.737], [5.842, 5.8, 6.545], [6.678, 1.872, 8.627], [9.803, 2.257, 8.304], [6.895, 0.259, 6.301], [4.726, 8.932, 9.767], [4.195, 3.261, 14.274], [2.066, 5.717, 12.534], [10.271, 7.116, 8.517], [10.006, 3.238, 6.986], [1.701, 6.651, 13.758], [4.567, 2.124, 11.766], [5.298, 10.439, 6.304], [5.712, 5.561, 10.741], [5.676, 1.051, 11.313], [10.113, 4.796, 7.432], [2.876, 5.554, 7.138], [8.895, 7.682, 9.175], [6.804, 1.707, 10.267], [0.236, 2.392, 10.94], [5.11, 10.139, 10.764], [0.595, 9.35, 10.267], [0.332, 5.803, 18.789], [8.03, 8.326, 7.97], [3.628, 5.239, 12.36], [1.516, 6.285, 6.552], [6.422, 0.536, 12.696], [3.748, 2.185, 13.232], [4.183, 9.732, 8.469], [7.65, 7.917, 13.913], [0.881, 2.665, 6.337], [4.234, 6.1, 6.414], [9.496, 8.757, 10.233], [4.036, 1.257, 17.124], [4.082, 0.677, 13.868], [2.408, 7.051, 9.837], [3.01, 3.944, 6.944], [10.464, 6.344, 7.093], [6.355, 4.455, 5.729], [4.367, 0.51, 7.507], [10.024, 2.458, 13.423], [0.495, 0.25, 9.426], [6.382, 6.397, 9.552], [2.219, 2.569, 7.256], [7.271, 3.165, 6.144], [0.45, 1.858, 9.427], [5.985, 7.972, 9.443], [9.401, 7.14, 6.087], [5.075, 1.674, 8.41], [2.574, 9.958, 18.537], [9.212, 10.129, 24.072], [4.154, 4.26, 16.939], [0.207, 10.241, 19.663], [5.712, 8.666, 22.679], [9.379, 6.138, 20.353], [2.212, 0.888, 22.492], [2.213, 3.414, 22.681], [7.463, 0.922, 24.448], [7.346, 8.59, 19.032], [5.703, 7.323, 18.935], [7.584, 9.102, 17.121], [7.461, 7.547, 22.969], [3.96, 6.173, 24.44], [7.051, 3.696, 16.822], [4.025, 3.176, 18.433], [2.212, 10.131, 24.074], [3.963, 8.981, 24.5], [9.21, 0.883, 22.489], [5.704, 0.734, 20.41], [7.348, 2.109, 20.829], [9.267, 6.236, 15.461], [0.394, 4.789, 20.893], [7.488, 7.293, 20.873], [7.314, 3.295, 18.692], [3.962, 0.923, 24.444], [2.212, 8.664, 22.682], [2.667, 4.369, 19.5], [5.713, 6.14, 22.487], [2.025, 6.027, 20.394], [3.962, 2.298, 22.973], [9.212, 3.409, 22.684], [5.712, 4.882, 24.069], [7.459, 3.733, 24.499], [3.961, 7.549, 22.971], [0.712, 3.633, 19.114], [7.461, 8.981, 24.496], [4.027, 8.516, 19.359], [3.892, 9.863, 20.79], [0.463, 3.73, 24.499], [8.102, 1.195, 18.233], [5.713, 10.132, 24.072], [9.214, 8.66, 22.681], [0.459, 6.171, 24.449], [9.096, 1.08, 20.113], [3.991, 6.981, 20.824], [9.216, 6.132, 22.488], [2.198, 0.724, 20.389], [2.206, 6.137, 22.49], [3.963, 3.732, 24.498], [9.338, 2.966, 19.205], [0.588, 8.44, 18.759], [0.462, 7.544, 22.974], [2.382, 7.436, 18.902], [5.941, 5.937, 20.377], [0.637, 3.849, 17.104], [0.463, 8.98, 24.5], [7.462, 6.174, 24.44], [2.095, 1.929, 18.598], [2.212, 4.881, 24.072], [7.461, 2.296, 22.974], [0.536, 7.498, 20.827], [7.79, 5.074, 19.727], [0.462, 2.295, 22.973], [5.712, 3.415, 22.678], [5.777, 6.582, 15.38], [3.889, 1.919, 20.729], [0.602, 2.009, 20.8], [5.715, 0.889, 22.492], [9.212, 4.88, 24.072], [0.46, 0.92, 24.444], [5.532, 9.842, 18.79], [0.336, 5.831, 16.633], [1.506, 0.501, 16.292], [6.307, 0.523, 17.172], [9.18, 7.761, 18.992], [8.827, 5.476, 13.153], [5.516, 4.489, 15.392], [5.443, 4.276, 19.483], [9.027, 0.021, 12.511], [9.74, 1.753, 15.952], [6.537, 0.903, 15.212], [6.243, 4.773, 13.231], [2.16, 2.09, 12.845], [1.857, 9.228, 14.211], [7.568, 10.098, 20.352], [0.895, 9.596, 11.798], [0.446, 8.01, 16.838], [8.914, 8.307, 15.645], [5.725, 1.947, 18.762]]}, "structure_after_r2SCAN": {"cell_angstrom": [10.5, 10.5, 30.0], "elements": "O Si O O O O O O O O O O O Si Si Si O O Si Si O O O O Si Si O Si Si O Si O Si O O O O Si O Si Si O O O Si O O O O O Si O O O O O O O Si O Si O Si O O Si Si Si Si O O O O Hf O O O Hf O O O Hf O O Hf O O Hf Hf O O Hf O O O O Hf O O O O Hf Hf O Hf O Hf Hf O Hf O O O Hf O O Hf O O Hf O O O Hf Hf O Hf O O O O Hf Hf O O Hf O O O O O Hf O O In O In O Ba In O Ba Ba O O O Ba O O O In O", "tags": "100110001110111100110010000011100110110001111101011010011110000111001100121121222111221122211111122121222221211212221121221121112212211221112221111111111111111111", "positions_angstrom": [[3.772, 7.812, 10.372], [8.002, 7.991, 6.386], [7.133, 3.147, 7.757], [8.021, 6.505, 9.873], [1.751, 6.451, 11.204], [8.863, 3.274, 5.849], [6.727, 7.056, 5.999], [1.797, 2.548, 8.836], [10.113, 9.889, 14.524], [5.526, 7.157, 12.683], [1.603, 8.337, 9.373], [3.029, 1.208, 6.922], [5.59, 9.091, 14.392], [5.781, 0.144, 13.981], [0.84, 2.743, 12.403], [3.03, 0.793, 17.063], [7.755, 9.486, 5.724], [6.931, 1.698, 5.5], [5.325, 5.596, 12.249], [6.309, 7.625, 14.064], [6.109, 5.636, 8.132], [7.339, 0.576, 7.86], [1.174, 4.332, 12.379], [2.779, 5.827, 8.737], [5.842, 5.8, 6.545], [6.678, 1.872, 8.627], [9.803, 2.257, 8.304], [6.895, 0.259, 6.301], [4.748, 8.928, 9.747], [4.255, 3.25, 14.188], [2.192, 5.604, 12.556], [10.271, 7.116, 8.517], [10.006, 3.238, 6.986], [1.871, 6.341, 13.95], [4.59, 2.116, 11.704], [5.298, 10.439, 6.304], [5.735, 5.502, 10.667], [5.698, 1.053, 11.239], [10.113, 4.796, 7.432], [2.876, 5.554, 7.138], [8.895, 7.682, 9.175], [6.837, 1.736, 10.241], [0.278, 2.27, 10.913], [5.099, 10.148, 10.722], [0.625, 9.337, 10.196], [0.853, 5.886, 18.326], [8.03, 8.326, 7.97], [3.746, 5.221, 12.326], [1.516, 6.285, 6.552], [6.513, 0.496, 12.534], [3.815, 2.135, 13.19], [4.183, 9.732, 8.469], [7.866, 7.922, 13.697], [0.881, 2.665, 6.337], [4.234, 6.1, 6.414], [9.519, 8.768, 10.207], [4.511, 1.337, 16.812], [4.238, 0.637, 13.788], [2.443, 7.035, 9.867], [3.01, 3.944, 6.944], [10.464, 6.344, 7.093], [6.355, 4.455, 5.729], [4.367, 0.51, 7.507], [10.074, 2.515, 13.344], [0.532, 0.203, 9.298], [6.406, 6.397, 9.533], [2.219, 2.569, 7.256], [7.271, 3.165, 6.144], [0.465, 1.805, 9.38], [6.008, 7.971, 9.432], [9.401, 7.14, 6.087], [5.075, 1.674, 8.41], [3.067, 10.002, 18.153], [9.69, 10.161, 23.678], [4.424, 4.379, 16.754], [0.658, 10.26, 19.202], [6.189, 8.698, 22.284], [9.862, 6.184, 19.929], [2.69, 0.92, 22.098], [2.69, 3.446, 22.286], [7.94, 0.955, 24.053], [7.824, 8.616, 18.696], [6.186, 7.346, 18.561], [7.985, 9.144, 16.787], [7.939, 7.579, 22.574], [4.438, 6.205, 24.045], [7.362, 3.655, 16.494], [4.478, 3.176, 18.175], [2.69, 10.163, 23.679], [4.441, 9.013, 24.105], [9.688, 0.915, 22.094], [6.191, 0.742, 20.047], [7.845, 2.151, 20.443], [9.631, 6.232, 15.228], [0.828, 4.835, 20.433], [7.979, 7.324, 20.48], [7.786, 3.316, 18.357], [4.44, 0.955, 24.049], [2.69, 8.696, 22.287], [3.108, 4.348, 19.213], [6.19, 6.172, 22.092], [2.502, 6.062, 19.995], [4.439, 2.33, 22.578], [9.689, 3.441, 22.289], [6.19, 4.914, 23.674], [7.936, 3.765, 24.104], [4.438, 7.581, 22.576], [1.175, 3.747, 18.608], [7.938, 9.013, 24.101], [4.501, 8.541, 18.978], [4.34, 9.873, 20.423], [0.941, 3.762, 24.104], [8.566, 1.221, 17.894], [6.19, 10.164, 23.678], [9.691, 8.692, 22.286], [0.937, 6.203, 24.054], [9.611, 1.115, 19.756], [4.469, 7.008, 20.437], [9.693, 6.165, 22.093], [2.648, 0.753, 20.004], [2.684, 6.169, 22.095], [4.44, 3.764, 24.104], [9.85, 2.983, 18.763], [1.068, 8.429, 18.314], [0.939, 7.576, 22.579], [2.874, 7.465, 18.505], [6.422, 5.969, 19.99], [1.119, 3.938, 16.622], [0.94, 9.012, 24.105], [7.939, 6.206, 24.045], [2.514, 1.963, 18.209], [2.689, 4.913, 23.677], [7.938, 2.328, 22.579], [1.007, 7.533, 20.423], [8.266, 5.115, 19.317], [0.94, 2.327, 22.578], [6.189, 3.447, 22.283], [6.062, 6.554, 15.22], [4.343, 1.944, 20.32], [1.046, 1.994, 20.44], [6.192, 0.921, 22.097], [9.69, 4.912, 23.678], [0.937, 0.953, 24.049], [6.01, 9.861, 18.459], [1.005, 5.903, 15.979], [1.998, 0.529, 15.924], [6.794, 0.561, 16.88], [9.651, 7.79, 18.551], [8.912, 5.261, 13.111], [5.743, 4.446, 15.208], [5.924, 4.278, 19.174], [9.091, 0.024, 12.453], [10.225, 1.722, 15.806], [6.818, 0.912, 14.924], [6.349, 4.686, 13.104], [2.211, 1.979, 12.839], [2.09, 9.203, 14.034], [8.054, 10.129, 20.002], [0.97, 9.617, 11.704], [0.992, 8.048, 16.39], [9.247, 8.252, 15.368], [6.206, 1.965, 18.446]]}, "run_times": ["melt and quench of 2 cells with the learned potential PET-MAD, 64 runs (162 atoms): 2,210 to 11,181 s each on 4 vCPUs (AMD EPYC, Intel Xeon).", "r²SCAN relaxation, 127 runs (162 atoms): 112 to 1,257 s each on 16 vCPUs (AMD EPYC, Intel Xeon).", "HSE06 single point, 4 runs (162 atoms): 539 to 985 s each on 16 vCPUs (AMD EPYC, Intel Xeon)."]}